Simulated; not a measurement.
{"formula": "TaNi3", "space_group": "I4/mmm", "property": "surface energy and work function", "of": {"face": "(1 0 1)", "terminations": ["Ni, with Ta at 0.81 Å beneath it as cut", "Ni, with Ni at 0.81 Å and Ta at 1.62 Å beneath it as cut"]}, "method": {"name": "r²SCAN on a slab", "program": "dft", "known_error": "In our r²SCAN tests, work functions were 0.2 eV too low on average and up to 0.7 (37 faces of 16 crystals), and five elements' mean surface energies within 21% of measurement; compounds' are untested."}, "notes": ["The slab has no spin, so any moment that Ni would take up at the face is left out.", "The surface stress is rough: in our test on one face of a metal, it went from 0.8 to 1.9 N/m with the mesh and the thickness.", "The cut breaks 40.5 Ni–Ni (2.54 to 2.58 Å) and 27.0 Ta–Ni (2.54 to 2.58 Å) bonds per nm², for the two new faces together.", "The slab's two sides differ, so its energy and stress are their means, and any pair of numbers is in the order of the terminations.", "The slab is bare and stoichiometric. A learned potential (PET-OMat) chose its cut and starting positions, from which r²SCAN relaxed it, with its middle held. A reconstruction may have been missed, and no other thickness was tried.", "The values leave out spin–orbit coupling."], "structure": {"cell": {"a": 3.599, "c": 7.416}, "sites": [["Ta", "2a", 0, 0, 0], ["Ni", "2b", 0, 0, 0.5], ["Ni", "4d", 0, 0.5, 0.25]], "relaxed_in": "r²SCAN", "starting_structure": "a measured one from the Crystallography Open Database", "slab": {"atoms": 20, "thickness_A": 16.2, "surface_cell": {"a": 3.6, "b": 4.5, "gamma": 113.6}}}, "values": {"mean_surface_energy_J_per_m2": 3.1, "work_function_eV": [4.7, 4.47], "mean_tensile_surface_stress_averaged_over_directions_N_per_m": 2.4, "outer_atoms_move_out_from_slab_middle_A": [{"Ni": -0.14}, {"Ni": -0.1}]}, "ground_state": {"method": "r²SCAN", "program": "dft", "energy_above_hull_meV_per_atom": 0, "magnetic_order": "none"}, "notes_on_the_results": {"notes": ["Another cut of this face gives 3.06 J/m²."]}, "run_times": {"this_property": ["The learned potential PET-OMat, first guess at the structure, which DFT may not use (4 atoms): 11 s on 4 vCPUs (Intel Xeon).", "The learned potential PET-OMat, screening and relaxations of candidate slabs, 3 runs (at most 112 atoms): from 22 s (1 face) to 94 s (13 faces) on 16 vCPUs (AMD EPYC), summing to 2.4 min.", "r²SCAN relaxation in a fixed cell, 4 runs (cell with vacuum, 4 steps): from 76 s (16 atoms, 121 k-points) to 7.2 min (40 atoms, 55 k-points) on 16 vCPUs, summing to 16 min.", "r²SCAN single point, 3 runs (cell with vacuum): from 1.8 min (28 atoms, 143 k-points) to 2.3 min (40 atoms, 112 k-points) on 16 vCPUs (AMD EPYC), summing to 6.0 min.", "r²SCAN single point, 5 runs: from 84 s (4 atoms, 4,608 k-points) to 2.8 min (16 atoms, 256 k-points, cell with vacuum) on 4 vCPUs (Intel Xeon), summing to 11 min.", "Together these used 7.2 vCPU-hours.", "These runs were for 4 cuts of its faces together."]}}